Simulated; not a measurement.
{"formula": "K4Nb2S11", "space_group": "Pca2_1", "property": "relaxed structure and ground state", "method": {"name": "vdW-DF3-opt2", "program": "VASP 6.6.1", "in_general": "The crystal is relaxed with density functional theory in VASP, a plane-wave PAW code, using vdW-DF3-opt2, a nonlocal van der Waals functional, with spin. DFT starts from a learned potential's guess (PET-MAD or PET-OMat) where that lies near the starting structure, and from the starting structure too where the guess goes far. A few collinear magnetic orders are tried wherever a moment survives, and the relaxation keeps the starting symmetry unless such an order lowers it. All this is at 0 K, for perfectly ordered crystals, without zero-point energy, spin–orbit coupling or a Hubbard U. VASP gives the energies, forces and stresses, and our own optimiser moves the atoms and the cell, with the stress corrected for the finite cutoff."}, "structure": {"cell": {"a": 13.066, "b": 7.385, "c": 17.756}, "sites": [["K", "4a", 0.0365, 0.2113, 0], ["K", "4a", 0.0852, 0.1834, 0.2983], ["K", "4a", 0.2118, 0.8001, 0.1515], ["K", "4a", 0.2239, 0.6477, 0.8988], ["Nb", "4a", 0.0624, 0.2582, 0.746], ["Nb", "4a", 0.1218, 0.2028, 0.5576], ["S", "4a", 0.0193, 0.4712, 0.6423], ["S", "4a", 0.0202, 0.0211, 0.6505], ["S", "4a", 0.0477, 0.7608, 1.0034], ["S", "4a", 0.0629, 0.4029, 0.4508], ["S", "4a", 0.0852, 0.7456, 0.3106], ["S", "4a", 0.1026, 0.5826, 0.7318], ["S", "4a", 0.1621, 0.007, 0.7997], ["S", "4a", 0.1837, 0.2528, 0.8554], ["S", "4a", 0.1914, 0.9704, 0.4941], ["S", "4a", 0.2337, 0.413, 0.0747], ["S", "4a", 0.2463, 0.2302, 0.6637]], "relaxed_in": "vdW-DF3-opt2", "starting_structure": "a measured one from the Crystallography Open Database", "before_relaxation": {"space_group": "Pca2_1", "cell": {"a": 13.107, "b": 7.471, "c": 17.966}, "sites": [["K", "4a", 0.0452, 0.2098, 0], ["K", "4a", 0.0868, 0.179, 0.2975], ["K", "4a", 0.2196, 0.805, 0.1467], ["K", "4a", 0.2297, 0.6535, 0.8939], ["Nb", "4a", 0.0589, 0.259, 0.7413], ["Nb", "4a", 0.1165, 0.2082, 0.5527], ["S", "4a", 0.0139, 0.4718, 0.6401], ["S", "4a", 0.019, 0.0261, 0.6455], ["S", "4a", 0.0513, 0.7569, 0.9962], ["S", "4a", 0.0571, 0.4064, 0.4484], ["S", "4a", 0.084, 0.744, 0.3036], ["S", "4a", 0.0963, 0.5806, 0.7279], ["S", "4a", 0.1587, 0.0143, 0.7973], ["S", "4a", 0.179, 0.2597, 0.8488], ["S", "4a", 0.1853, 0.9848, 0.4884], ["S", "4a", 0.2408, 0.4174, 0.0695], ["S", "4a", 0.2427, 0.2385, 0.656]]}}, "values": {"volume_Å3_per_atom": 25.2, "density_g_per_cm3": 2.69, "formation_energy_eV_per_atom": -0.987, "band_gap_eV": 1.34, "least_direct_gap_eV": 1.34, "magnetic_order": "none"}, "measured": ["Measured at 293 K: a = 13.107 Å, b = 7.471 Å and c = 17.966 Å (European Journal of Solid State and Inorganic Chemistry 33, 527, 1996; COD 4030817). The relaxed volume is 2.6% smaller. In the measured cell, the relaxed fractional coordinates put every atom within 0.14 Å of its measured place."], "notes_on_the_results": {"notes": ["Relaxed K₄Nb₂S₁₁: space group Pca2_1, 68 atoms in the primitive cell, 25.20 Å³ per atom, 2.69 g/cm³", "Neighbours: K1 has 11 S at 3.22 to 4.06 Å and 1 Nb at 3.83 Å [1 more S at 4.20 Å]. K2 has 8 S at 3.17 to 3.55 Å [3 more S at 4.01 to 4.06 Å]. K3 has 10 S at 3.18 to 3.86 Å [2 more S at 4.25 to 4.27 Å]. K4 has 8 S at 3.03 to 3.57 Å [1 more S at 3.88 Å]. Nb1 has 7 S (6 at 2.24 to 2.51 and 1 at 2.82 Å) [distorted NbS₇ pentagonal bipyramid]. Nb2 has 7 S at 2.25 to 2.83 Å [distorted NbS₇ pentagonal bipyramid]. S1 and S11 have 1 S at 2.09 Å, 2 Nb (1 at 2.49 to 2.50 and 1 at 2.82 to 2.83 Å) and 2 K at 3.23 to 3.63 Å. S2 has 2 Nb at 2.50 and 2.51 Å (87° apart) and 4 K (3 at 3.26 to 3.33 and 1 at 3.86 Å). S3, S4, S6, S8 and S10 have 1 S at 2.09 to 2.10 Å, 1 Nb at 2.43 to 2.53 Å (S–S–Nb 63 to 67°) and 3 K at 3.06 to 3.57 Å. S5 has 1 Nb at 2.24 Å and 4 K (3 at 3.03 to 3.30 and 1 at 3.73 Å). S7 has 1 S at 2.09 Å, 1 Nb at 2.46 Å (S–S–Nb 66°) and 4 K at 3.28 to 3.55 Å. S9 has 1 Nb at 2.25 Å and 5 K (3 at 3.12 to 3.31 and 2 at 3.98 to 4.06 Å). The shortest Nb–Nb distance is 3.46 Å.", "Formation energy: −0.987 eV per atom, from bcc K (space group Im-3m), bcc Nb (space group Im-3m) and orthorhombic S₈ (space group Fddd).", "Magnetism: no moments survive from a start with parallel spins.", "Band gap (vdW-DF3-opt2): 1.34 eV, direct, at the zone-boundary point k = (0, 0.5, 0). The conduction bands are as low at a point near k = (0.33, 0.5, 0), to within 0.01 eV. Here k is in the reciprocal axes of the conventional cell."]}, "run_times": {"this_calculation": ["The learned potential PET-MAD, first guess at the structure, which DFT may not use (68 atoms): 13 s on 4 vCPUs (Intel Xeon).", "VASP, vdW-DF3-opt2 single point, 2 runs (68 atoms): 18 min (4 k-points, spin-polarised, light settings) and 19 min (16 k-points) on 32 vCPUs.", "The learned potential PET-OMat, finite-difference Hessian to precondition DFT's relaxation (68 atoms): 19 s on 4 vCPUs (Intel Xeon).", "VASP, vdW-DF3-opt2 relaxation (68 atoms, 4 k-points, 5 steps): 50 min on 32 vCPUs (AMD EPYC).", "VASP, vdW-DF3-opt2 single point with band energies (68 atoms, 6 k-points, bands at 58 k-points): 55 min on 32 vCPUs (AMD EPYC).", "Together these used 75 vCPU-hours."]}}